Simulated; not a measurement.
{"material": "amorphous TiO₂", "defect": "interstitial Ca", "method": "These results are calculated by density functional theory, in the hybrid HSE06 unless a key names another functional. The film is modelled by 6 periodic cells, with no surface, which were chosen from 8 for a low energy and a wide gap. First the learned potential PET-MAD-S 1.6 quenched them from the melt at about 50 K/ps, with springs to keep hot anions from pairing. r²SCAN then aged each by keeping whichever of over 100 local disturbances lowered it, and r²SCAN+rVV10 relaxed it to zero stress. Plain r²SCAN then relaxed its atoms once more. Each site is a random hollow of a cell. The film only relaxes about the defect, and isn't melted or annealed with it, so an impurity that was there during growth may be bonded otherwise. The search can move the defect by a bond or more, and to another place at each charge. Our plane-wave PAW DFT code relaxed each charge at fixed volume and spin, first in r²SCAN (500 eV) from distorted starts and from the neighbouring charges' structures, and then in HSE06 (450 eV) from the best of those, at Γ. Spin–orbit coupling and zero-point motion are left out. Charged cells have Kumagai and Oba's correction, and vertical levels that of Gake et al., both in our own code, with the film's dielectric constants from perturbation theory in r²SCAN, at Γ in one to three of its cells.", "known_error": "In our tests, mostly on vacancies, H and main-group guests in oxides and nitrides, a site's thermodynamic level in HSE06 moved by 0.05 eV in VASP at the same structures (root mean square), by 0.2 in a cell four times as large, and by 0.2 with 60% more starts, which moved a mean of six sites by 0.1. Most hardly moved, and a few by 1 eV or more. Those starts moved HSE06's vertical levels by 0.4 eV, and formation energies in both HSE06 and r²SCAN by 0.2, apart from two sites in Si₃N₄. Where we compared them, HSE06's gaps of such cells lay from about 1.5 eV under measured ones (SiO₂ and AlN) to about 1 over (Nb₂O₅), so whether a level near an edge is in a real film's gap isn't settled.", "check_against_measurements": "In HSE06, eleven vertical levels in amorphous oxides were 0.9 eV from measured absorption, photoemission and detrapping energies (root mean square), which misses our bar of 0.6, though an absorption also has the attraction that these leave out. The error in a change was 1.2 eV, against 2.1 for predicting none. HSE06's thermodynamic levels in two silicate glasses failed against redox potentials in melts: under 80% of pairs were in order, and changes were worse than predicting none. A melt compensates each charge and these cells don't, and the errors follow the defect's charge, by about 1 eV for each unit.", "definitions": "A level is the Fermi level at which two relaxed charges are equal in energy, whatever barrier lies between them. A vertical level keeps the atoms of its first charge, and has no attraction between electron and hole. Each method's edges are its own highest filled and lowest empty levels of the same cell with nothing added. They can be tail states, and they and the film's own traps can lie on the miscoordinated atoms that a fast quench leaves. U is the level at which a charge gains an electron less that at which it loses one. It is given only at sites where every carrier is on or beside the defect, and the spin on the Ca changes in both steps with no bond between anions made or broken, so its mean needn't be the difference of the mean levels. A carrier counts as spread if under about half of it lies in a sphere of 15 atoms' volume. So small a cell can't hold a shallow, hydrogen-like state. A state with no unpaired electron is spin-restricted. Each method has its own state of each charge, which is the lowest that it found, except that one with a spread carrier has to be 0.7 eV lower to count, and one with a carrier trapped elsewhere 0.5 eV. Charges that weren't tried can be lower, as the film itself can trap further carriers. A bond is any contact within 0.45 Å of the covalent radii's sum that no third atom bridges at over 80°. Formation energies have the Fermi level at the method's own valence edge, and exchange atoms with fcc Ca. They leave out what the glass itself gained, where undoing the defect shows a gain. If the Ca held all the change, its formal valence would be the charge. An atom's spin or share is that in its Voronoi cell.", "charges_tried": ["+2", "+1", "0"], "site": "6 of 6", "place_angstrom": [9.34, 3.33, 1.4], "the_host_cells_atoms_by_number_of_bonds_in_r2scan": {"O": {"2": 15, "3": 45, "4": 12}, "Ti": {"5": 8, "6": 23, "7": 5}}, "structure_before_relaxing_made_from_the_r2scan_host": {"lattice_angstrom": [[10.582, -0.169, -0.152], [-0.168, 10.951, 0.12], [-0.153, 0.122, 10.548]], "positions_angstrom": {"O1": [-0.01, 3.15, 8.22], "O2": [9.37, 5.27, 8.88], "O3": [4.66, -0.02, 1.69], "O4": [3.52, 3.83, 6.7], "O5": [1.16, 2.45, 2.52], "O6": [7.96, 3.39, 7.78], "O7": [9.93, 7.89, 6.51], "O8": [0.43, 7.26, 8.75], "O9": [1.83, 9.92, 9.15], "O10": [1.32, 9.81, 6.56], "O11": [4.61, 10.17, 10.16], "O12": [5.74, 5.97, 4.16], "O13": [5.62, 3.78, 8.56], "O14": [8.03, 3.57, 0.27], "O15": [0.67, 0.61, 4.63], "O16": [9.16, 1.46, 3.09], "O17": [7.42, 1.65, 5.21], "O18": [1.47, 5.74, 0.22], "O19": [4.72, 2.76, 0.78], "O20": [10.18, -0.33, 0.87], "O21": [1.76, 2.77, 5.14], "O22": [5.36, 8.09, 8.54], "O23": [0.26, 4.29, 3.61], "O24": [9.64, 9.71, 8.53], "O25": [5.68, 10.99, 4.35], "O26": [4.63, 3.5, 3.89], "O27": [6.1, 4.71, 1.46], "O28": [6.47, 1.17, 0.17], "O29": [2.71, 4.11, 1.88], "O30": [10.23, 8.82, 3.35], "O31": [8.55, 1.42, 9.38], "O32": [7.33, 10.29, 2.22], "O33": [3.77, 10.02, 7.43], "O34": [6.11, 7.77, 0.71], "O35": [7.59, 6.44, 2.45], "O36": [2.42, 8.8, 2.45], "O37": [0.41, 1.0, 9.59], "O38": [1.6, 11.02, 2.26], "O39": [7.51, 7.66, 5.13], "O40": [1.88, 4.78, 8.23], "O41": [8.64, 7.13, 0.03], "O42": [3.81, 5.35, 9.89], "O43": [2.73, 7.62, 7.74], "O44": [9.64, 6.5, 4.27], "O45": [8.19, 5.31, 6.35], "O46": [0.36, 5.3, 6.32], "O47": [4.0, 1.53, 8.75], "O48": [7.36, 9.68, 10.12], "O49": [9.75, 5.23, 1.09], "O50": [1.84, 1.57, 7.21], "O51": [6.51, 9.68, 6.74], "O52": [2.88, 5.04, 4.55], "O53": [3.11, 10.13, 4.9], "O54": [6.7, 5.86, 9.69], "O55": [5.56, 5.92, 6.8], "O56": [6.58, 1.99, 2.82], "O57": [8.51, 10.13, 4.84], "O58": [3.34, 1.38, 3.77], "O59": [4.65, 8.32, 5.73], "O60": [1.79, 7.45, 5.09], "O61": [7.66, 7.31, 7.89], "O62": [5.93, 3.48, 5.94], "O63": [0.57, 8.12, 0.8], "O64": [5.29, 8.68, 2.81], "O65": [2.96, 7.82, 10.3], "O66": [0.15, 3.09, 0.41], "O67": [2.66, 1.29, 0.13], "O68": [7.97, 4.11, 4.16], "O69": [9.87, 2.75, 5.64], "O70": [4.68, 1.25, 6.09], "O71": [1.31, 6.26, 2.64], "O72": [4.0, 6.35, 1.9], "Ti73": [6.78, 5.05, 8.0], "Ti74": [7.83, 5.43, 0.76], "Ti75": [2.17, 0.76, 5.47], "Ti76": [6.95, 7.91, 9.56], "Ti77": [10.16, 6.58, 10.28], "Ti78": [2.37, 7.3, 1.41], "Ti79": [5.65, 1.98, 4.56], "Ti80": [6.58, 2.72, 1.18], "Ti81": [0.74, 4.36, 1.75], "Ti82": [4.63, 4.91, 5.28], "Ti83": [11.09, 9.3, 1.92], "Ti84": [7.84, 5.87, 4.22], "Ti85": [0.95, 1.36, 0.87], "Ti86": [4.27, 4.63, 0.94], "Ti87": [-0.04, 2.32, 4.13], "Ti88": [3.79, 9.01, 8.99], "Ti89": [0.86, 6.01, 4.39], "Ti90": [5.02, 10.27, 5.98], "Ti91": [7.78, 0.33, 3.63], "Ti92": [4.69, 2.73, 7.41], "Ti93": [8.13, 3.26, 5.85], "Ti94": [9.2, 3.14, 9.23], "Ti95": [3.24, 10.59, 3.04], "Ti96": [9.7, 6.07, 7.18], "Ti97": [6.29, 7.83, 6.63], "Ti98": [2.78, 3.29, 3.62], "Ti99": [9.21, 8.47, 4.88], "Ti100": [4.68, 1.02, -0.04], "Ti101": [2.35, 6.23, 9.11], "Ti102": [1.21, 3.59, 6.98], "Ti103": [0.48, 9.05, 8.02], "Ti104": [9.09, -0.21, 9.76], "Ti105": [2.06, 0.79, 8.9], "Ti106": [2.75, 8.54, 6.1], "Ti107": [5.65, 6.99, 2.47], "Ti108": [5.99, 9.63, 1.24], "Ca109": [9.34, 3.33, 1.4]}}, "gap_in_hse06_ev": 4.19, "gap_in_r2scan_ev": 2.93, "levels": [{"charges": "+2/+1", "above_valence_edge_in_hse06_ev": 3.34, "below_conduction_edge_in_hse06_ev": 0.85, "above_valence_edge_in_r2scan_ev": 2.68, "notes_on_hse06": ["Here a carrier lies mainly on the film's atoms beyond the defect's first neighbours at charge +1, in a trap that the film has anyway or that the defect made."]}, {"charges": "+1/0", "above_valence_edge_in_hse06_ev": 3.41, "below_conduction_edge_in_hse06_ev": 0.78, "above_valence_edge_in_r2scan_ev": 2.81, "notes_on_hse06": ["Here a carrier lies mainly on the film's atoms beyond the defect's first neighbours at charge +1 and 0, in a trap that the film has anyway or that the defect made."]}], "states_in_hse06": [{"charge": "+2", "unpaired_electrons": 0, "lowest_of_the_charges_tried_at_fermi_levels": "below 3.34 eV", "formation_energy_in_r2scan_ev": -7.41, "correction_included_in_hse06_ev": 0.66, "bonds_of_the_added_Ca": "O at 2.19, O at 2.21, O at 2.31, O at 2.32, O at 2.38, O at 2.44, O at 2.81 Å", "unpaired_electrons_tried_in_either_method": [0], "starts": {"HSE06": 1, "r²SCAN": 6}, "largest_force_ev_per_angstrom": 0.027, "relaxed_positions_of_atoms_that_moved_over_0.15_angstrom": {"O13": [5.6, 3.65, 8.63], "O15": [0.78, 0.54, 4.75], "O16": [9.31, 1.4, 3.15], "O19": [4.58, 2.77, 0.7], "O27": [6.0, 4.81, 1.29], "O54": [6.72, 5.87, 9.52], "O56": [6.74, 2.19, 2.64], "O61": [7.71, 7.54, 7.88], "O66": [0.07, 3.1, 0.57], "O68": [7.93, 4.2, 4.3], "Ti73": [6.66, 4.91, 7.95], "Ti74": [7.74, 5.53, 0.62], "Ti75": [2.3, 0.72, 5.55], "Ti80": [6.4, 2.73, 0.97], "Ti81": [0.88, 4.42, 1.77], "Ti84": [7.74, 5.98, 4.26], "Ti87": [0.16, 2.18, 4.26], "Ca109": [8.76, 3.42, 2.44]}}, {"charge": "+1", "unpaired_electrons": 1, "carriers": "some trapped elsewhere in the film", "lowest_of_the_charges_tried_at_fermi_levels": "above 3.34 eV and below 3.41 eV", "formation_energy_in_r2scan_ev": -4.73, "correction_included_in_hse06_ev": 0.31, "bonds_of_the_added_Ca": "O at 2.21, O at 2.22, O at 2.31, O at 2.33, O at 2.38, O at 2.43, O at 2.71 Å", "atoms_with_most_spin": [{"atom": "Ti81", "spin": 0.79, "from_the_added_atom_angstrom": 2.9, "bonds": "O at 1.97, O at 2.04, O at 2.08, O at 2.11, O at 2.11, O at 2.16, O at 2.17 Å"}], "unpaired_electrons_tried_in_either_method": [1], "starts": {"HSE06": 2, "r²SCAN": 11}, "largest_force_ev_per_angstrom": 0.021, "relaxed_positions_of_atoms_that_moved_over_0.15_angstrom": {"O15": [0.78, 0.55, 4.75], "O16": [9.33, 1.4, 3.18], "O17": [7.53, 1.72, 5.14], "O19": [4.64, 2.77, 0.66], "O27": [6.03, 4.79, 1.32], "O29": [2.85, 4.06, 1.9], "O54": [6.72, 5.87, 9.53], "O56": [6.78, 2.18, 2.64], "O61": [7.71, 7.51, 7.87], "O66": [0.01, 3.02, 0.55], "Ti73": [6.69, 4.93, 7.95], "Ti74": [7.75, 5.56, 0.64], "Ti75": [2.31, 0.73, 5.54], "Ti80": [6.44, 2.71, 0.97], "Ti81": [0.93, 4.45, 1.76], "Ti84": [7.72, 5.95, 4.26], "Ti87": [0.18, 2.22, 4.29], "Ca109": [8.86, 3.41, 2.4]}}, {"charge": "0", "unpaired_electrons": 2, "carriers": "some trapped elsewhere in the film", "lowest_of_the_charges_tried_at_fermi_levels": "above 3.41 eV", "formation_energy_in_r2scan_ev": -1.92, "bonds_of_the_added_Ca": "O at 2.20, O at 2.22, O at 2.30, O at 2.32, O at 2.38, O at 2.44, O at 2.69 Å", "atoms_with_most_spin": [{"atom": "Ti102", "spin": 0.83, "from_the_added_atom_angstrom": 5.3, "bonds": "O at 1.94, O at 1.94, O at 2.08, O at 2.13, O at 2.21, O at 2.24, O at 2.32 Å"}, {"atom": "Ti81", "spin": 0.79, "from_the_added_atom_angstrom": 2.9, "bonds": "O at 1.96, O at 2.04, O at 2.08, O at 2.11, O at 2.11, O at 2.16, O at 2.19 Å"}], "other_minima": [{"uncorrected_energy_over_this_in_hse06_ev": 0.56, "unpaired_electrons": 0}], "unpaired_electrons_tried_in_either_method": [0, 2], "starts": {"HSE06": 2, "r²SCAN": 18}, "largest_force_ev_per_angstrom": 0.023, "relaxed_positions_of_atoms_that_moved_over_0.15_angstrom": {"O15": [0.78, 0.51, 4.72], "O16": [9.33, 1.4, 3.19], "O21": [1.9, 2.67, 5.14], "O23": [0.16, 4.28, 3.74], "O27": [6.02, 4.81, 1.35], "O40": [1.87, 4.93, 8.2], "O54": [6.73, 5.86, 9.54], "O56": [6.78, 2.17, 2.67], "O61": [7.71, 7.51, 7.88], "O66": [0.03, 3.02, 0.58], "Ti73": [6.69, 4.91, 7.95], "Ti74": [7.73, 5.55, 0.66], "Ti75": [2.3, 0.68, 5.53], "Ti80": [6.44, 2.72, 1.0], "Ti81": [0.93, 4.46, 1.78], "Ti84": [7.72, 5.95, 4.27], "Ti87": [0.19, 2.2, 4.29], "Ti93": [8.25, 3.28, 5.96], "Ti94": [9.36, 3.16, 9.25], "Ca109": [8.87, 3.4, 2.41]}}]}